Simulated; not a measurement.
{"pair": "Cu–In", "atomic_numbers": [29, 49], "series": ["Short-range repulsion between Cu and another atom", "Short-range repulsion between In and another atom"], "about": "The energy of two neutral atoms as they're pushed together, over that of the separate atoms in the same method. It sets how an ion scatters and slows in plasma etching, sputtering and implantation. Each value is that of the lowest electronic state found with the nuclei at rest. A real collision can be too fast to stay in that state, and can eject electrons, and in a solid the neighbours change the last few eV.", "method": "All-electron calculations in PySCF, spin-unrestricted, with scalar relativity (spin-free X2C), Gaussian nuclei, density fitting and no spin–orbit coupling. The basis is Dyall's uncontracted all-electron triple-zeta one, to which we added even-tempered diffuse functions, and d and f functions in its gaps. It has no counterpoise correction. Of the functionals, r²SCAN is the main one, and only ωB97M-V has a term for dispersion.", "search": "At each distance r²SCAN searched the spins and the numbers of filled σ, π, δ and φ orbitals, in the like double-zeta basis, with real orbitals and the symmetry C2v. It moved one electron at a time, tried the neighbouring distances' configurations and orbitals, and tried opposite spins on the two atoms. The other methods ranked up to twelve of its configurations within 2 eV of its lowest, in that basis. Its own lowest few and each of theirs were then run in the triple-zeta basis, where each method gives its lowest. They all start from r²SCAN's orbitals, so they can miss a state that it puts higher or lacks, as where Hartree–Fock would part the two spins further, or slide into another of the same symmetry. No solution's stability was tested, so one may be a saddle point, and too high. For each free atom, up to eight within 2 eV were run in every method. A d-block atom was also run from every high-spin filling of its s and d orbitals, and of their hybrids. Under about 100 eV, Hartree–Fock then made a like search of its own for the pair, and gives the lower of its two results. MP2 and CCSD(T) weren't run on that search's states.", "correlated_methods": "CCSD(T) is unrestricted MP2 in the triple-zeta basis, plus the difference between CCSD(T) and MP2 in the double-zeta one, without its highest empty orbitals. For the pair it's the lowest over the configurations that are lowest in r²SCAN, ωB97M-V or MP2. A run with an amplitude over 0.6 has broken down, and isn't counted, for the pair or for an atom. CCSD(T) also needs the same Hartree–Fock determinant in both bases. So under 100 eV it isn't given where a jump in the difference between their MP2 correlation energies suggests otherwise, as at about 0.2% of points. MP2 and CCSD(T) correlate the outer 24 of the 78 electrons, and are given only at distances where a gap still lies between those and the rest. In MP2 tests of four heavy pairs that freeze shallow shells, that raised the repulsion by up to 4% at 20 to 110 eV, and by up to 16% at a few eV.", "formulas": "ZBL, Kr–C and Molière aren't calculations of this pair. They're the general screened Coulomb formulas that simulators of sputtering and implantation use, with the last two on Firsov's screening length, as in SDTrimSP's manual (Mutzke et al., report IPP 2019-02).", "numerical_checks": "A sample of 89 pairs was searched again, about twice as widely. Atoms with open d shells are the hardest to search, and there is one such atom in 39 of those pairs, and two in 14. Of the sample's 1845 distances, the second search was over 0.05 eV lower at 5 (at worst by 0.08 eV, for Mg–La at 2.2 Å, or 4% of its energy of 2.11 eV), and the first at 4 (at worst by 0.12 eV, for Br–Zr at 2 Å, or 7.1% of its energy of -1.67 eV). At 24 test geometries of 12 pairs, a much finer grid, exact integrals on the same density, and dropping fewer nearly dependent functions each moved r²SCAN's repulsion by at most 0.004 eV, and at most 0.7%.", "lab_check": "This sort of pair hasn't been checked against measurements, which we have only for pairs of noble gases. Pairs of noble gases missed our check against 26 curves of 14 pairs, which were fitted to the scattering of fast beams between 1954 and 1974, and mostly come from one review (Leonas, Sov. Phys. Usp. 15, 266 (1973)). At the middles of those curves, from 0.4 to 78 eV, r²SCAN's closest approach is off by a mean 5.4% (the mark was 5%, the signed mean is +3.7% and the worst 13%), CCSD(T)'s by 5.4% and the ZBL formula's by 9.7%. In its changes between pairs, of a mean 0.61 Å, r²SCAN is off by 21% (the mark was a third), with the right sign in 219 of the 222 over 0.1 Å.", "doubts": ["Some of these results are doubtful; see the notes after them."], "free_atoms_in_r²SCAN": {"Cu": {"spin": 1, "highest_filled_level_eV": -4.91}, "In": {"spin": 1, "highest_filled_level_eV": -3.06}}, "energies_eV": [{"distance_Å": 0.3, "r²SCAN": 8852.7, "LDA": 8831.4, "PBE0": 8847.7, "ωB97M-V": 8852.5, "Hartree–Fock": 8860.7, "ZBL": 9012.1, "Kr–C": 8697.2, "Molière": 9150.3}, {"distance_Å": 0.35, "r²SCAN": 5942.5, "LDA": 5924.5, "PBE0": 5938.2, "ωB97M-V": 5942.5, "Hartree–Fock": 5948.3, "ZBL": 6059.0, "Kr–C": 5852.1, "Molière": 6429.7}, {"distance_Å": 0.4, "r²SCAN": 4143.2, "LDA": 4128.2, "PBE0": 4140.0, "ωB97M-V": 4143.9, "Hartree–Fock": 4148.7, "ZBL": 4214.8, "Kr–C": 4064.2, "Molière": 4661.3}, {"distance_Å": 0.45, "r²SCAN": 2988.4, "LDA": 2976.3, "PBE0": 2986.6, "ωB97M-V": 2989.5, "Hartree–Fock": 2994.8, "ZBL": 3013.2, "Kr–C": 2895.4, "Molière": 3455.6}, {"distance_Å": 0.5, "r²SCAN": 2137.7, "LDA": 2128.6, "PBE0": 2136.1, "ωB97M-V": 2138.8, "Hartree–Fock": 2141.2, "ZBL": 2202.7, "Kr–C": 2106.8, "Molière": 2604.3}, {"distance_Å": 0.6, "r²SCAN": 1130.2, "LDA": 1124.3, "PBE0": 1129.6, "ωB97M-V": 1131.5, "Hartree–Fock": 1132.4, "ZBL": 1240.1, "Kr–C": 1173.7, "Molière": 1531.4}, {"distance_Å": 0.7, "r²SCAN": 649.4, "LDA": 645.2, "PBE0": 649.4, "ωB97M-V": 650.8, "Hartree–Fock": 651.9, "ZBL": 735.8, "Kr–C": 689.2, "Molière": 929.7}, {"distance_Å": 0.8, "r²SCAN": 397.1, "LDA": 393.9, "PBE0": 397.4, "ωB97M-V": 398.4, "Hartree–Fock": 400.1, "MP2": 399.4, "CCSD(T)": 399.2, "ZBL": 453.9, "Kr–C": 420.7, "Molière": 577.0}, {"distance_Å": 0.9, "r²SCAN": 250.2, "LDA": 247.6, "PBE0": 250.8, "ωB97M-V": 251.6, "Hartree–Fock": 253.5, "MP2": 252.3, "CCSD(T)": 252.2, "ZBL": 288.6, "Kr–C": 264.4, "Molière": 364.0}, {"distance_Å": 1.0, "r²SCAN": 158.9, "LDA": 156.7, "PBE0": 159.7, "ωB97M-V": 160.4, "Hartree–Fock": 162.9, "MP2": 161.0, "CCSD(T)": 160.8, "ZBL": 188.2, "Kr–C": 169.8, "Molière": 232.5}, {"distance_Å": 1.1, "r²SCAN": 100.1, "LDA": 98.28, "PBE0": 100.9, "ωB97M-V": 101.5, "Hartree–Fock": 103.7, "MP2": 101.5, "CCSD(T)": 101.5, "ZBL": 125.3, "Kr–C": 110.9, "Molière": 150.0}, {"distance_Å": 1.2, "r²SCAN": 62.8, "LDA": 61.38, "PBE0": 63.5, "ωB97M-V": 63.95, "Hartree–Fock": 65.63, "MP2": 63.16, "CCSD(T)": 63.53, "ZBL": 85.13, "Kr–C": 73.31, "Molière": 97.6}, {"distance_Å": 1.3, "r²SCAN": 39.33, "LDA": 38.11, "PBE0": 40.02, "ωB97M-V": 40.42, "Hartree–Fock": 41.9, "MP2": 39.5, "CCSD(T)": 39.88, "ZBL": 58.82, "Kr–C": 48.96, "Molière": 63.95}, {"distance_Å": 1.4, "r²SCAN": 24.51, "LDA": 23.51, "PBE0": 25.18, "ωB97M-V": 25.51, "Hartree–Fock": 26.97, "MP2": 24.67, "CCSD(T)": 25.02, "ZBL": 41.3, "Kr–C": 32.96, "Molière": 42.15}, {"distance_Å": 1.5, "r²SCAN": 15.13, "LDA": 13.95, "PBE0": 15.77, "ωB97M-V": 16.02, "Hartree–Fock": 17.48, "MP2": 15.24, "CCSD(T)": 15.49, "ZBL": 29.42, "Kr–C": 22.33, "Molière": 27.92}, {"distance_Å": 1.6, "r²SCAN": 8.899, "LDA": 7.766, "PBE0": 9.509, "ωB97M-V": 9.658, "Hartree–Fock": 11.38, "MP2": 8.95, "CCSD(T)": 9.202, "ZBL": 21.24, "Kr–C": 15.21, "Molière": 18.58}, {"distance_Å": 1.8, "r²SCAN": 2.12, "LDA": 1.158, "PBE0": 2.68, "ωB97M-V": 2.756, "Hartree–Fock": 4.824, "MP2": 2.199, "CCSD(T)": 2.425, "ZBL": 11.47, "Kr–C": 7.15, "Molière": 8.321}, {"distance_Å": 2.0, "r²SCAN": -0.754, "LDA": -1.588, "PBE0": -0.261, "ωB97M-V": -0.234, "Hartree–Fock": 1.976, "MP2": -0.631, "CCSD(T)": -0.468, "ZBL": 6.438, "Kr–C": 3.406, "Molière": 3.773}, {"distance_Å": 2.2, "r²SCAN": -1.908, "LDA": -2.641, "PBE0": -1.482, "ωB97M-V": -1.485, "Hartree–Fock": 0.626, "MP2": -1.732, "CCSD(T)": -1.648, "ZBL": 3.729, "Kr–C": 1.64, "Molière": 1.728}], "closest_approach": {"about": "The turning point of a head-on collision with that energy in the centre-of-mass frame, by interpolating each method's energies.", "values": [{"energy_eV": 1, "distance_Å": {"r²SCAN": 1.859, "LDA": 1.808, "PBE0": 1.893, "ωB97M-V": 1.896, "Hartree–Fock": 2.124, "MP2": 1.864, "CCSD(T)": 1.877, "ZBL": 2.718, "Kr–C": 2.337, "Molière": 2.341}, "formulas'_errors_in_%_of_r²SCAN's_distance": {"ZBL": 46.2, "Kr–C": 25.7, "Molière": 25.9}, "of_the_methods_but_Hartree–Fock": {"spread_in_%_of_r²SCAN's_distance": 4.7, "against_ZBL": "all stop the atoms closer together"}}, {"energy_eV": 3, "distance_Å": {"r²SCAN": 1.762, "LDA": 1.724, "PBE0": 1.786, "ωB97M-V": 1.789, "Hartree–Fock": 1.91, "MP2": 1.765, "CCSD(T)": 1.774, "ZBL": 2.282, "Kr–C": 2.035, "Molière": 2.058}, "formulas'_errors_in_%_of_r²SCAN's_distance": {"ZBL": 29.6, "Kr–C": 15.5, "Molière": 16.8}, "of_the_methods_but_Hartree–Fock": {"spread_in_%_of_r²SCAN's_distance": 3.7, "against_ZBL": "all stop the atoms closer together"}}, {"energy_eV": 10, "distance_Å": {"r²SCAN": 1.579, "LDA": 1.559, "PBE0": 1.59, "ωB97M-V": 1.593, "Hartree–Fock": 1.63, "MP2": 1.58, "CCSD(T)": 1.585, "ZBL": 1.846, "Kr–C": 1.711, "Molière": 1.754}, "formulas'_errors_in_%_of_r²SCAN's_distance": {"ZBL": 16.9, "Kr–C": 8.3, "Molière": 11.1}, "of_the_methods_but_Hartree–Fock": {"spread_in_%_of_r²SCAN's_distance": 2.2, "against_ZBL": "all stop the atoms closer together"}}, {"energy_eV": 30, "distance_Å": {"r²SCAN": 1.357, "LDA": 1.35, "PBE0": 1.362, "ωB97M-V": 1.365, "Hartree–Fock": 1.376, "MP2": 1.359, "CCSD(T)": 1.361, "ZBL": 1.494, "Kr–C": 1.424, "Molière": 1.482}, "formulas'_errors_in_%_of_r²SCAN's_distance": {"ZBL": 10.1, "Kr–C": 4.9, "Molière": 9.2}, "of_the_methods_but_Hartree–Fock": {"spread_in_%_of_r²SCAN's_distance": 1.1, "against_ZBL": "all stop the atoms closer together"}}, {"energy_eV": 100, "distance_Å": {"r²SCAN": 1.1, "LDA": 1.096, "PBE0": 1.102, "ωB97M-V": 1.103, "Hartree–Fock": 1.108, "MP2": 1.103, "CCSD(T)": 1.103, "ZBL": 1.158, "Kr–C": 1.125, "Molière": 1.194}, "formulas'_errors_in_%_of_r²SCAN's_distance": {"ZBL": 5.2, "Kr–C": 2.2, "Molière": 8.6}, "of_the_methods_but_Hartree–Fock": {"spread_in_%_of_r²SCAN's_distance": 0.6, "against_ZBL": "all stop the atoms closer together"}}, {"energy_eV": 300, "distance_Å": {"r²SCAN": 0.86, "LDA": 0.858, "PBE0": 0.861, "ωB97M-V": 0.861, "Hartree–Fock": 0.863, "MP2": 0.862, "CCSD(T)": 0.862, "ZBL": 0.891, "Kr–C": 0.872, "Molière": 0.943}, "formulas'_errors_in_%_of_r²SCAN's_distance": {"ZBL": 3.6, "Kr–C": 1.4, "Molière": 9.6}, "of_the_methods_but_Hartree–Fock": {"spread_in_%_of_r²SCAN's_distance": 0.4, "against_ZBL": "all stop the atoms closer together"}}, {"energy_eV": 1000, "distance_Å": {"r²SCAN": 0.621, "LDA": 0.62, "PBE0": 0.621, "ωB97M-V": 0.621, "Hartree–Fock": 0.621, "ZBL": 0.64, "Kr–C": 0.629, "Molière": 0.685}, "formulas'_errors_in_%_of_r²SCAN's_distance": {"ZBL": 3.1, "Kr–C": 1.3, "Molière": 10.3}, "of_the_methods_but_Hartree–Fock": {"spread_in_%_of_r²SCAN's_distance": 0.2, "against_ZBL": "all stop the atoms closer together"}}, {"energy_eV": 3000, "distance_Å": {"r²SCAN": 0.4494, "LDA": 0.4488, "PBE0": 0.4493, "ωB97M-V": 0.4495, "Hartree–Fock": 0.4497, "ZBL": 0.4507, "Kr–C": 0.4446, "Molière": 0.4747}, "formulas'_errors_in_%_of_r²SCAN's_distance": {"ZBL": 0.3, "Kr–C": -1.1, "Molière": 5.6}, "of_the_methods_but_Hartree–Fock": {"spread_in_%_of_r²SCAN's_distance": 0.1, "against_ZBL": "all stop the atoms closer together"}}]}, "momentum_transfer_cross_section": {"about": "The classical scattering integral of 1 − cos θ over the impact area, at that energy in the centre-of-mass frame, by our own quadrature. A calculated curve counts only where it's positive, so the pair's attraction is left out. The nuclear stopping is the energy that the moving atom loses to one at rest, integrated over the impact area, and so is that area times half its loss in a head-on collision. It's for the elements' mean masses, and leaves out electronic stopping.", "values": [{"energy_eV": 100, "area_Å²": {"r²SCAN": 4.36, "LDA": 4.34, "PBE0": 4.38, "ωB97M-V": 4.39, "MP2": 4.37, "CCSD(T)": 4.38, "ZBL": 4.91, "Kr–C": 4.6, "Molière": 5.11}, "formulas'_errors_in_%_of_r²SCAN's_area": {"ZBL": 12.5, "Kr–C": 5.4, "Molière": 17.1}, "nuclear_stopping": {"Cu on In": {"energy_in_the_laboratory_eV": 155, "eV_Å²": {"r²SCAN": 311.0, "ZBL": 350.0}}, "In on Cu": {"energy_in_the_laboratory_eV": 281, "eV_Å²": {"r²SCAN": 562.0, "ZBL": 632.0}}}}, {"energy_eV": 300, "area_Å²": {"r²SCAN": 2.78, "LDA": 2.77, "PBE0": 2.79, "ωB97M-V": 2.79, "MP2": 2.8, "CCSD(T)": 2.79, "ZBL": 2.98, "Kr–C": 2.85, "Molière": 3.29}, "formulas'_errors_in_%_of_r²SCAN's_area": {"ZBL": 7.1, "Kr–C": 2.4, "Molière": 18.1}, "nuclear_stopping": {"Cu on In": {"energy_in_the_laboratory_eV": 466, "eV_Å²": {"r²SCAN": 595.0, "ZBL": 637.0}}, "In on Cu": {"energy_in_the_laboratory_eV": 842, "eV_Å²": {"r²SCAN": 1070.0, "ZBL": 1150.0}}}}, {"energy_eV": 1000, "area_Å²": {"r²SCAN": 1.5, "LDA": 1.49, "PBE0": 1.5, "ωB97M-V": 1.5, "ZBL": 1.6, "Kr–C": 1.54, "Molière": 1.83}, "formulas'_errors_in_%_of_r²SCAN's_area": {"ZBL": 6.5, "Kr–C": 2.8, "Molière": 21.8}, "nuclear_stopping": {"Cu on In": {"energy_in_the_laboratory_eV": 1553, "eV_Å²": {"r²SCAN": 1070.0, "ZBL": 1140.0}}, "In on Cu": {"energy_in_the_laboratory_eV": 2807, "eV_Å²": {"r²SCAN": 1930.0, "ZBL": 2060.0}}}}, {"energy_eV": 3000, "area_Å²": {"r²SCAN": 0.803, "LDA": 0.801, "PBE0": 0.803, "ωB97M-V": 0.803, "ZBL": 0.827, "Kr–C": 0.803, "Molière": 0.939}, "formulas'_errors_in_%_of_r²SCAN's_area": {"ZBL": 2.9, "Kr–C": -0.1, "Molière": 16.9}, "nuclear_stopping": {"Cu on In": {"energy_in_the_laboratory_eV": 4660, "eV_Å²": {"r²SCAN": 1720.0, "ZBL": 1770.0}}, "In on Cu": {"energy_in_the_laboratory_eV": 8421, "eV_Å²": {"r²SCAN": 3100.0, "ZBL": 3190.0}}}}]}, "electronic_states": {"about": "In r²SCAN. The screening is the energy as a share of the bare nuclei's repulsion. The spin is the excess of electrons with one spin over those with the other, or 2S. Where S² is well over S(S + 1), the determinant mixes several spin states, and its spin needn't be the true ground state's. Other methods' spins are given where their lowest configuration's differs. A dipole is positive if the second atom's end is. The next configuration's energy is over the lowest's, and is given only where one that was run lies within 1 eV. It has to differ in its numbers of σ, π, δ or φ electrons, or of doubly filled orbitals.", "values": [{"distance_Å": 0.3, "screening": 0.13, "electrons": "30 σ, 32 π, 12 δ, 4 φ", "spin": 0, "S²": 0.0, "highest_filled_level_eV": -1.77, "dipole_D": 1.13, "starts_tried": 18}, {"distance_Å": 0.35, "screening": 0.102, "electrons": "30 σ, 36 π, 12 δ", "spin": 0, "S²": 0.0, "highest_filled_level_eV": -6.11, "dipole_D": 0.33, "starts_tried": 8}, {"distance_Å": 0.4, "screening": 0.081, "electrons": "30 σ, 36 π, 12 δ", "spin": 0, "S²": 0.0, "highest_filled_level_eV": -6.92, "dipole_D": 1.62, "starts_tried": 9}, {"distance_Å": 0.45, "screening": 0.0657, "electrons": "31 σ, 35 π, 12 δ", "spin": 2, "S²": 2.01, "highest_filled_level_eV": -6.33, "dipole_D": 0.46, "spin_in_other_methods": {"LDA": 0, "PBE0": 0, "ωB97M-V": 0}, "next_configuration_eV": 0.13, "starts_tried": 12}, {"distance_Å": 0.5, "screening": 0.0522, "electrons": "32 σ, 34 π, 12 δ", "spin": 2, "S²": 2.01, "highest_filled_level_eV": -5.83, "dipole_D": -1.16, "starts_tried": 11}, {"distance_Å": 0.6, "screening": 0.0331, "electrons": "32 σ, 34 π, 12 δ", "spin": 2, "S²": 2.01, "highest_filled_level_eV": -5.15, "dipole_D": -1.41, "starts_tried": 11}, {"distance_Å": 0.7, "screening": 0.0222, "electrons": "32 σ, 34 π, 12 δ", "spin": 2, "S²": 2.01, "highest_filled_level_eV": -5.62, "dipole_D": -1.15, "starts_tried": 10}, {"distance_Å": 0.8, "screening": 0.0155, "electrons": "32 σ, 34 π, 12 δ", "spin": 2, "S²": 2.01, "highest_filled_level_eV": -5.84, "dipole_D": -0.34, "next_configuration_eV": 0.67, "starts_tried": 10}, {"distance_Å": 0.9, "screening": 0.011, "electrons": "32 σ, 34 π, 12 δ", "spin": 2, "S²": 2.02, "highest_filled_level_eV": -5.71, "dipole_D": 0.1, "next_configuration_eV": 0.43, "starts_tried": 11}, {"distance_Å": 1.0, "screening": 0.00777, "electrons": "32 σ, 34 π, 12 δ", "spin": 2, "S²": 2.02, "highest_filled_level_eV": -5.71, "dipole_D": -0.45, "starts_tried": 15}, {"distance_Å": 1.1, "screening": 0.00538, "electrons": "32 σ, 34 π, 12 δ", "spin": 2, "S²": 2.04, "highest_filled_level_eV": -4.98, "dipole_D": -1.04, "next_configuration_eV": 0.9, "starts_tried": 15}, {"distance_Å": 1.2, "screening": 0.00368, "electrons": "32 σ, 34 π, 12 δ", "spin": 2, "S²": 2.03, "highest_filled_level_eV": -4.53, "dipole_D": -0.9, "next_configuration_eV": 0.19, "starts_tried": 15}, {"distance_Å": 1.3, "screening": 0.0025, "electrons": "33 σ, 33 π, 12 δ", "spin": 2, "S²": 2.01, "highest_filled_level_eV": -4.39, "dipole_D": 0.5, "next_configuration_eV": 0.3, "starts_tried": 13}, {"distance_Å": 1.4, "screening": 0.00168, "electrons": "33 σ, 33 π, 12 δ", "spin": 2, "S²": 2.01, "highest_filled_level_eV": -4.13, "dipole_D": 0.45, "next_configuration_eV": 0.45, "starts_tried": 12}, {"distance_Å": 1.5, "screening": 0.00111, "electrons": "33 σ, 33 π, 12 δ", "spin": 2, "S²": 2.01, "highest_filled_level_eV": -3.93, "dipole_D": 0.33, "spin_in_other_methods": {"LDA": 0, "ωB97M-V": 0, "MP2": 0, "CCSD(T)": 0}, "next_configuration_eV": 0.07, "starts_tried": 12}, {"distance_Å": 1.6, "screening": 0.000696, "electrons": "34 σ, 32 π, 12 δ", "spin": 0, "S²": 0.0, "highest_filled_level_eV": -4.18, "dipole_D": 0.24, "spin_in_other_methods": {"Hartree–Fock": 2}, "next_configuration_eV": 0.22, "starts_tried": 11}, {"distance_Å": 1.8, "screening": 0.000187, "electrons": "34 σ, 32 π, 12 δ", "spin": 0, "S²": 0.0, "highest_filled_level_eV": -4.35, "dipole_D": 0.12, "spin_in_other_methods": {"Hartree–Fock": 2}, "next_configuration_eV": 0.64, "starts_tried": 12}, {"distance_Å": 2.0, "screening": -7.37e-05, "electrons": "34 σ, 32 π, 12 δ", "spin": 0, "S²": 0.0, "highest_filled_level_eV": -4.47, "dipole_D": 0.19, "spin_in_other_methods": {"Hartree–Fock": 2}, "next_configuration_eV": 0.94, "starts_tried": 12}, {"distance_Å": 2.2, "screening": -0.000205, "electrons": "34 σ, 32 π, 12 δ", "spin": 0, "S²": 0.0, "highest_filled_level_eV": -4.54, "dipole_D": 0.43, "starts_tried": 15}]}, "convergence_with_the_basis": [{"distance_Å": 0.45, "r²SCAN_eV": {"double_zeta": 3032.5, "triple_zeta": 2988.4, "quadruple_zeta": 2979.3}, "triple_over_quadruple_in_%": 0.3}, {"distance_Å": 0.9, "r²SCAN_eV": {"double_zeta": 254.5, "triple_zeta": 250.2, "quadruple_zeta": 249.6}, "triple_over_quadruple_in_%": 0.2}, {"distance_Å": 1.4, "r²SCAN_eV": {"double_zeta": 24.79, "triple_zeta": 24.51, "quadruple_zeta": 24.45}, "triple_over_quadruple_in_%": 0.2}, {"distance_Å": 1.8, "r²SCAN_eV": {"double_zeta": 2.191, "triple_zeta": 2.12, "quadruple_zeta": 2.098}, "triple_over_quadruple_in_%": 1.1}], "against_VASP": {"about": "How close VASP's PAW files can come. These are other runs than those above: r²SCAN without spin and with Fermi smearing of 0.3 eV, for the pair and its atoms, so that both codes treat spin and occupations alike. The values are free energies. VASP had its PBE-made files, a cubic box of 11 Å and the stated cutoff. Its error is against PySCF with all electrons, and includes those of its frozen cores, its overlapping spheres, its cutoff and its box, and that of PySCF's basis. The box's reached 3.5% in tests with Cs, at 3 eV. VASP's error is given as a percentage only where the all-electron repulsion is over 3 eV. A null is a run that didn't converge or finish, as VASP's may not where its spheres overlap far.", "values": [{"distance_Å": 1.0, "all_electrons_eV": 159.5, "VASP_eV": {"Cu and In at 400 eV": 4.555, "Cu_pv and In_d at 400 eV": 43.0, "Cu_sv_GW and In_sv_GW at 900 eV": 170.7}, "error_in_%": {"Cu and In at 400 eV": -97.1, "Cu_pv and In_d at 400 eV": -73.0, "Cu_sv_GW and In_sv_GW at 900 eV": 7.0}}, {"distance_Å": 1.1, "all_electrons_eV": 100.6, "VASP_eV": {"Cu and In at 400 eV": -1.04, "Cu_pv and In_d at 400 eV": 30.05, "Cu_sv_GW and In_sv_GW at 900 eV": 100.7}, "error_in_%": {"Cu and In at 400 eV": -101.0, "Cu_pv and In_d at 400 eV": -70.1, "Cu_sv_GW and In_sv_GW at 900 eV": 0.0}}, {"distance_Å": 1.2, "all_electrons_eV": 63.06, "VASP_eV": {"Cu and In at 400 eV": -1.911, "Cu_pv and In_d at 400 eV": 25.65, "Cu_sv_GW and In_sv_GW at 900 eV": 61.9}, "error_in_%": {"Cu and In at 400 eV": -103.0, "Cu_pv and In_d at 400 eV": -59.3, "Cu_sv_GW and In_sv_GW at 900 eV": -1.8}}, {"distance_Å": 1.3, "all_electrons_eV": 39.55, "VASP_eV": {"Cu and In at 400 eV": -0.643, "Cu_pv and In_d at 400 eV": 22.6, "Cu_sv_GW and In_sv_GW at 900 eV": 38.92}, "error_in_%": {"Cu and In at 400 eV": -101.6, "Cu_pv and In_d at 400 eV": -42.9, "Cu_sv_GW and In_sv_GW at 900 eV": -1.6}}, {"distance_Å": 1.4, "all_electrons_eV": 24.71, "VASP_eV": {"Cu and In at 400 eV": 1.031, "Cu_pv and In_d at 400 eV": 18.52, "Cu_sv_GW and In_sv_GW at 900 eV": 24.53}, "error_in_%": {"Cu and In at 400 eV": -95.8, "Cu_pv and In_d at 400 eV": -25.1, "Cu_sv_GW and In_sv_GW at 900 eV": -0.7}}, {"distance_Å": 1.5, "all_electrons_eV": 15.2, "VASP_eV": {"Cu and In at 400 eV": 2.161, "Cu_pv and In_d at 400 eV": 13.69, "Cu_sv_GW and In_sv_GW at 900 eV": 15.2}, "error_in_%": {"Cu and In at 400 eV": -85.8, "Cu_pv and In_d at 400 eV": -10.0, "Cu_sv_GW and In_sv_GW at 900 eV": 0.0}}, {"distance_Å": 1.6, "all_electrons_eV": 9.038, "VASP_eV": {"Cu and In at 400 eV": 2.421, "Cu_pv and In_d at 400 eV": 9.009, "Cu_sv_GW and In_sv_GW at 900 eV": 9.063}, "error_in_%": {"Cu and In at 400 eV": -73.2, "Cu_pv and In_d at 400 eV": -0.3, "Cu_sv_GW and In_sv_GW at 900 eV": 0.3}}, {"distance_Å": 1.8, "all_electrons_eV": 2.384, "VASP_eV": {"Cu and In at 400 eV": 1.116, "Cu_pv and In_d at 400 eV": 2.519, "Cu_sv_GW and In_sv_GW at 900 eV": 2.378}}, {"distance_Å": 2.0, "all_electrons_eV": -0.442, "VASP_eV": {"Cu and In at 400 eV": -0.618, "Cu_pv and In_d at 400 eV": -0.408, "Cu_sv_GW and In_sv_GW at 900 eV": -0.455}}, {"distance_Å": 2.2, "all_electrons_eV": -1.575, "VASP_eV": {"Cu and In at 400 eV": -1.614, "Cu_pv and In_d at 400 eV": -1.567, "Cu_sv_GW and In_sv_GW at 900 eV": -1.585}}]}, "notes_on_the_results": {"doubts": ["At 1, 1.1 Å a coupled-cluster amplitude is over 0.25, so one determinant describes the pair poorly, and MP2 and CCSD(T) are less sure there."]}, "run_times": ["a free atom's levels in PySCF, in r²SCAN and then Hartree–Fock, to choose its frozen core, 2 runs (1 atoms): 3 s each on 16 vCPUs (AMD EPYC).", "all-electron runs of a free atom in PySCF: a search of its configurations in r²SCAN, and then LDA, PBE0, ωB97M-V, Hartree–Fock, MP2 and CCSD(T), 2 runs (1 atoms): 24 to 30 s each on 16 vCPUs (AMD EPYC).", "all-electron runs of the pair at each distance in PySCF: a search of its configurations in r²SCAN, and then LDA, PBE0, ωB97M-V, Hartree–Fock, MP2 and CCSD(T) (2 atoms): 2,127 s on 32 vCPUs (AMD EPYC).", "a search of the pair's configurations, in all-electron Hartree–Fock in PySCF (2 atoms): 1,627 s on 16 vCPUs (AMD EPYC).", "all-electron runs of a free atom in PySCF, from each high-spin filling of its s and d orbitals: r²SCAN, LDA, PBE0, ωB97M-V, Hartree–Fock, MP2 and CCSD(T) (1 atoms): 27 s on 16 vCPUs (AMD EPYC).", "all-electron r²SCAN single points without spin in PySCF, of the pair and its atoms (2 atoms): 126 s on 16 vCPUs (AMD EPYC)."]}